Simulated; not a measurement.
{"formula": "BiGaO3", "space_group": "Cm", "property": "band gap", "method": {"name": "HSE06, without phonons or spin–orbit coupling, but for the values that name the coupling", "program": "dft", "known_error": "In our tests on 56 compounds of Tl, Pb or Bi, HSE06 without spin–orbit coupling missed the measured gap by 0.5 eV on average, and was usually too wide."}, "notes": ["The change that spin–orbit coupling makes to the gap is from HSE06 made self-consistent with it.", "In our tests on 16 gaps under 4 eV, HSE06 with the coupling was 0.2 eV narrower than measured on average, and it can be 1 eV narrower in an ionic crystal.", "Coordinates of k are in the reciprocal axes of the conventional cell."], "caution": "The crystal's structure or ground state is in some doubt; see the notes after the results.", "structure": {"cell": {"a": 5.256, "b": 5.232, "c": 4.744, "beta": 92.81}, "sites": [["Bi", "2a", 0, 0, 0], ["Ga", "2a", 0.4519, 0, 0.5629], ["O", "2a", 0.4249, 0, 0.178], ["O", "4b", 0.1993, 0.247, 0.6998]], "relaxed_in": "r²SCAN", "starting_structure": "a calculated one from the Open Quantum Materials Database"}, "values": {"band_gap_eV": 3.34, "gap_type": "indirect", "valence_top_at": "zone-boundary point k = (0.5, 0.5, 0)", "conduction_bottom_at": "zone-boundary point k = (0, 0, 0.5)", "least_direct_gap_eV": 4.08, "least_direct_gap_at": "zone-boundary point k = (0.5, 0.5, 0)", "band_gap_with_spin_orbit_eV": 3.04, "least_direct_gap_with_spin_orbit_eV": 3.75}, "ground_state": {"method": "r²SCAN", "program": "dft", "energy_above_hull_meV_per_atom": 28, "band_gap_eV": 2.67, "band_gap_with_spin_orbit_eV": 2.38, "magnetic_order": "none"}, "notes_on_the_results": {"notes": ["The remaining notes are on the crystal's structure and ground state.", "The crystal's relaxation moved far from the starting structure.", "Another structure of this formula, a measured one (COD 4002370) in space group Pcca, lies 13 meV per atom below the crystal."]}, "run_times": {"this_property": ["HSE06 single point (5 atoms, 144 k-points): 9 s on 16 vCPUs (AMD EPYC).", "HSE06 single point with band energies (5 atoms, 75 k-points, bands at 4 k-points): 8 s on 16 vCPUs (AMD EPYC).", "HSE06+SOC single point with band energies (5 atoms, 75 k-points, bands at 4 k-points): 54 s on 16 vCPUs (AMD EPYC).", "Together these used 19 vCPU-minutes."]}}